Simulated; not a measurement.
{"formula": "La2Hf2O7", "space_group": "Fd-3m", "property": "surface energy and band edges", "of": {"face": "(2 1 0)", "terminations": ["La (out of La2Hf2), with 2 O (out of 3 O) at 0.60 Å, O at 0.82 Å, O at 1.04 Å, La2Hf (out of La2Hf2) at 1.20 Å, O at 1.37 Å, O at 1.59 Å, 2 O (out of 3 O) at 1.81 Å and O at 2.02 Å beneath it as cut", "O (out of 3 O), with Hf (out of La2Hf2) at 0.60 Å, O (out of 3 O) at 1.21 Å, O at 1.42 Å, O at 1.64 Å, LaHf2 (out of La2Hf2) at 1.81 Å and O at 1.98 Å beneath it as cut"]}, "method": {"name": "r²SCAN on a slab", "program": "dft"}, "notes": ["The cut isn't flat, but goes round some atoms.", "The cut breaks 13.9 La–O (2.33 to 2.64 Å) and 7.7 Hf–O (2.09 Å) bonds per nm², for the two new faces together.", "The slab's two sides differ, so its energy and stress are their means, and any pair of numbers is in the order of the terminations.", "The slab is bare and stoichiometric. A learned potential (PET-OMat) chose its cut.", "The values leave out spin–orbit coupling.", "The remaining notes are on the crystal's structure and ground state.", "The gap in r²SCAN is typically 20 to 30% too narrow, by our tests."], "caution": "Some of these results are doubtful; see the notes after them.", "values": {"mean_surface_energy_J_per_m2": null, "ionisation_energy_eV": null, "electron_affinity_eV": null}, "structure": {"origin_choice": 2, "cell": {"a": 10.773}, "sites": [["La", "16c", 0, 0, 0], ["Hf", "16d", 0.5, 0.5, 0.5], ["O", "8a", 0.125, 0.125, 0.125], ["O", "48f", 0.42, 0.125, 0.125]], "relaxed_in": "r²SCAN", "starting_structure": "a calculated one from the Materials Project", "slab": {"atoms": 176, "thickness_A": 19.3, "surface_cell": {"a": 10.77, "b": 13.19, "gamma": 114.1}}}, "ground_state": {"method": "r²SCAN", "program": "dft", "energy_above_hull_meV_per_atom": 0, "magnetic_order": "none"}, "notes_on_the_results": {"notes": ["As cut, the slab has an electric field inside, from a polar cut or from charge that passes between its sides, and it wasn't relaxed. Another termination of this face needn't have one. Such a field tilts a slab's levels, and makes its energy depend on its thickness. So its figures are unreliable, and none is given as a value.", "The remaining notes are on the crystal's structure and ground state.", "Learned potentials relaxed some other structures of this formula and put them higher, and DFT didn't calculate them, so one may still be lower."], "on_the_method": {"known_error": "None applies, since it gives no value."}}, "run_times": {"this_property": ["The learned potential PET-OMat, first guess at the structure, which DFT may not use (22 atoms): 12 s on 4 vCPUs (Intel Xeon).", "The learned potential PET-OMat, screening and relaxations of candidate slabs, 6 runs: from 70 s (at most 128 atoms, 1 face) to 8.8 min (at most 200 atoms, 1 face) on 16 vCPUs, summing to 27 min.", "r²SCAN single point, 19 runs: from 14 s (22 atoms, 66 k-points) to 18 min (176 atoms, 24 k-points, cell with vacuum) on 16 vCPUs, summing to 65 min.", "r²SCAN single point, 4 runs (22 atoms): from 12 s (40 k-points) to 42 s (90 k-points) on 4 vCPUs (AMD EPYC), summing to 85 s.", "r²SCAN single point, 4 runs (176 atoms, cell with vacuum): from 12 min to 15 min (both of those: 30 k-points) on 32 vCPUs, summing to 53 min.", "r²SCAN relaxation in a fixed cell, 2 runs (6 k-points, cell with vacuum): 64 s (66 atoms, 6 steps) and 1.9 min (110 atoms, 7 steps) on 16 vCPUs (AMD EPYC).", "r²SCAN single point with band energies (110 atoms, 6 k-points, bands at 14 k-points, cell with vacuum): 3.2 min on 16 vCPUs (AMD EPYC).", "r²SCAN single point with band energies, 2 runs (22 atoms, bands at 1 k-point): 8 s (3×3×3 k-mesh) and 9 s (16 k-points) on 4 vCPUs (AMD EPYC).", "HSE06 single point with band energies (22 atoms, 16 k-points, bands at 1 k-point): 19 s on 16 vCPUs (Intel Xeon).", "HSE06 single point (66 atoms, 4 k-points, cell with vacuum): 2.4 h on 16 vCPUs (AMD EPYC).", "Together these used 94 vCPU-hours.", "These runs were for 8 cuts of its faces together."]}}